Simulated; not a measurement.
{"formula": "Cs4CaCl6", "space_group": "R-3c", "property": "Bader charges", "method": {"name": "r²SCAN+rVV10, with Bader's analysis of the density", "program": "our DFT code", "known_error": "In our tests on over 100 crystals, our DFT code's and VASP's mean charges of an element differed by 0.01 e in the median, and by about 0.3 e at most, in perchlorates, where our DFT code's match a calculation with all the electrons."}, "notes": ["A Bader charge is not an oxidation state: in a salt it's usually smaller, and in an alloy it also counts how the atoms share the space.", "Our own script averages the atoms' charges, and gives any maximum of the density on a bond between two like atoms of a non-metal or metalloid to those atoms.", "The remaining notes are on the crystal's structure and ground state.", "The gap of a halide in r²SCAN+rVV10 is typically 25 to 35% too narrow, by our tests."], "values": {"mean_charges_e": {"Cs": 0.86, "Ca": 1.58, "Cl": -0.84}, "mean_basin_volumes_Å3": {"Cs": 38.1, "Ca": 13.0, "Cl": 35.5}}, "structure": {"cell": {"a": 12.896, "c": 16.521}, "sites": [["Cs", "6a", 0, 0, 0.25], ["Cs", "18e", 0.3671, 0, 0.25], ["Ca", "6b", 0, 0, 0], ["Cl", "36f", 0.0231, 0.1839, 0.4037]], "relaxed_in": "r²SCAN+rVV10", "starting_structure": "a calculated one from the Alexandria database"}, "ground_state": {"method": "r²SCAN+rVV10", "program": "our DFT code", "energy_above_hull_meV_per_atom": 10, "magnetic_order": "none"}, "notes_on_the_results": {"notes": ["The basins leave out 5% of the cell, where the density is under 0.001 electrons per bohr³."]}, "run_times": {"this_property": ["Our DFT code, r²SCAN+rVV10 single point with Bader charges (22 atoms, 54 k-points): 18 s on 16 vCPUs (Intel Xeon)."]}}